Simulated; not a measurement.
{"formula": "CsRb2KCl4", "space_group": "P2/m", "property": "spin–orbit splittings at the band edges", "method": {"name": "r²SCAN with spin–orbit coupling", "program": "dft", "known_error": "In our tests on 11 semiconductors with no atom heavier than tellurium, r²SCAN's split-off energies were typically 5% under the measured ones (in Carrier and Wei, arXiv:cond-mat/0403409), while its gaps are usually too narrow, and its spin splittings have had only one test against measurement (Sakano et al., arXiv:1205.3005)."}, "notes": ["The bands, and so the gap, were made self-consistent with spin–orbit coupling, with no atom moved.", "The crystal has an inversion, which with time reversal keeps every level twofold, so no band's spins are split.", "The remaining notes are on the crystal's structure and ground state.", "The gap of a halide in r²SCAN+rVV10 is typically 25 to 35% too narrow, by our tests."], "caution": "Some of these results are doubtful; see the notes after them.", "structure": {"cell": {"a": 8.042, "b": 4.643, "c": 8.094, "beta": 109.34}, "sites": [["Cs", "1a", 0, 0, 0], ["Rb", "1e", 0.5, 0.5, 0], ["Rb", "1g", 0.5, 0, 0.5], ["K", "1f", 0, 0.5, 0.5], ["Cl", "2m", 0.247, 0, 0.7363], ["Cl", "2n", 0.2566, 0.5, 0.2663]], "relaxed_in": "r²SCAN+rVV10", "starting_structure": "a calculated one from the Alexandria database"}, "values": {"r²SCAN_gap_without_the_coupling_eV": 5.56, "r²SCAN_gap_with_the_coupling_eV": 5.51, "valence_top_at": "Γ", "conduction_bottom_at": "Γ", "valence_spin_splitting_meV": 0, "valence_spin_splitting_coefficient_α_eV_Å": 0, "conduction_spin_splitting_meV": 0, "conduction_spin_splitting_coefficient_α_eV_Å": 0}, "ground_state": {"method": "r²SCAN+rVV10", "program": "dft", "energy_above_hull_meV_per_atom": 28, "magnetic_order": "none"}, "notes_on_the_results": {"notes": ["Without the coupling, the valence edge at Γ has three levels within 36 meV. With it, the second pair of levels there lies 36 meV lower than the first, and the third 166 meV lower. The closest fit to one threefold level has a split-off energy of 146 meV. That doesn't count as a value, since without the coupling another level lies only 167 meV beyond them, and may be among those pairs.", "Without the coupling, the conduction edge isn't a threefold level that lies clear of the other bands, so it gets no split-off energy."]}, "run_times": {"this_property": ["r²SCAN single point, 2 runs (8 atoms): 5 s (32 k-points) and 15 s (128 k-points) on 4 vCPUs.", "r²SCAN single point with band energies (8 atoms, 32 k-points, bands at 96 k-points): 4 s on 16 vCPUs (AMD EPYC).", "r²SCAN single point with band energies (8 atoms, 32 k-points, bands at 5 k-points): 9 s on 4 vCPUs (Intel Xeon).", "r²SCAN+SOC single point with band energies (8 atoms, 32 k-points, with a search for the band edges over many further k-points): 14 s on 16 vCPUs (Intel Xeon).", "Together these used 6.7 vCPU-minutes."]}}